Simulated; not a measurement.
{"formula": "Nb6RuAu", "space_group": "Pm-3", "property": "electric field gradients and quadrupole couplings", "method": {"name": "r²SCAN", "program": "dft", "known_error": "In our tests on 74 crystals, 83 quadrupole couplings of various elements lay typically 10% from the measured ones, and within 25% four times in five, though small ones can be far off."}, "notes": ["The gradients are for atoms at rest. Vzz is the tensor's principal value of largest size. A coupling is the size of eQVzz/h, for the isotope's tabulated quadrupole moment Q (Stone, IAEA, INDC(NDS)-0833, 2021).", "Spin–orbit coupling is left out, which can move the gradients at and beside Au. In our tests it moved some heavy elements' by next to nothing, and Bi's in Bi₂Se₃ by over half."], "values": {"sites": {"Nb": {"Vzz_1e21_V_per_m2": 10.2, "asymmetry": 0.63, "Vzz_axis": "along ⟨100⟩ (towards a neighbouring Nb)", "isotope": "93Nb", "quadrupole_coupling_size_MHz": 78.7, "highest_NQR_line_MHz": 12.7}, "Ru": {"Vzz_1e21_V_per_m2": 0.0}, "Au": {"Vzz_1e21_V_per_m2": 0.0}}}, "structure": {"cell": {"a": 5.178}, "sites": [["Nb", "6f", 0.2449, 0, 0.5], ["Ru", "1a", 0, 0, 0], ["Au", "1b", 0.5, 0.5, 0.5]], "relaxed_in": "r²SCAN", "starting_structure": "a calculated one, made by putting other elements into a structure from the Materials Project or the Crystallography Open Database and relaxing it with the learned potential PET-OMat"}, "ground_state": {"method": "r²SCAN", "program": "dft", "energy_above_hull_meV_per_atom": 0, "magnetic_order": "none"}, "notes_on_the_results": {"notes": ["By Löwdin's projections, Nb's d orbitals hold 4.33 electrons, and dxy + dx²−y² − (dxz + dyz)/2 − dz² is −0.34, with z along the axis of Vzz. These counts move charge from anions to cations, so they compare only between sites with like neighbours, and to about 0.03 electron. A positive imbalance makes Vzz more positive, but uneven p orbitals, which aren't counted, often outweigh it."]}, "run_times": {"this_property": ["r²SCAN single point with electric field gradients (8 atoms, 2,662 k-points): 9 s on 16 vCPUs (AMD EPYC).", "r²SCAN single point with electric field gradients (8 atoms, 1,372 k-points): 17 s on 4 vCPUs (AMD EPYC).", "r²SCAN single point (8 atoms, 686 k-points): 13 s on 4 vCPUs (AMD EPYC).", "Together these used 4.4 vCPU-minutes."]}}